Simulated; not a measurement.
{"material": "amorphous SiO₂/largely crystalline HfO₂ with an oxide layer of 50% Ga and 50% Ti", "family": "dipole layers between amorphous silica and largely crystalline hafnia", "design": {"dopant": "Ga", "codopant": "Ti", "share": 50}, "added_cations_1e14_per_cm2": {"Ga": 3.63, "Ti": 3.63}, "method": "Learned potentials made this structure. NEP89 quenched the two films, and PET-MAD relaxed them, and then, with every mass set to 25 u, melted the middle of the stack at 5000 K, held it at 3200 K for 4.5 ps, cooled it to 1400 K in 9 ps and then to 100 K, and relaxed it. r²SCAN at 500 eV (PAW, Γ point, dipole correction) then relaxed it for up to 12 steps, towards 0.12 eV/Å. Atoms tagged 0 stayed where the potentials put them, and those tagged 2 moved as one body. The undoped stacks' and crystalline oxides' values were calculated beforehand in the DFT code, with the same PAW files. A threshold shift is the vacuum step of a blank, which is the same stack with a layer of HfO₂, less this stack's.", "check_against_measurements": "This method missed its check: for six elements, differences between mean shifts were 0.32 V off, where 0.25 was allowed and predicting no change gives 0.44. That supports a large change's direction, and not its size. The other quantities are unchecked. No measured shift was compared for Ga. Measured with Ti alone, in other stacks: about +0.25 V for 1 nm of its oxide (Maeng et al., Applied Physics Letters 96, 082905, 2010).", "limits": "There is no silicon channel, gate metal or fixed charge, and the layer was put at the interface by hand. The potentials have no explicit long-range electrostatics. PET-MAD's energies favour large dipoles more than r²SCAN's do, so it probably exaggerates differences between layers. The slab's free faces can set its gap. The melt's height is fixed by an assumed volume for each oxide, which the added thickness mostly repeats.", "note": "This is one small glass. Its step scatters from glass to glass by 0.6 to 1.2 V, depending on the layer, so only the mean of many is a prediction. A state's shares are as the DFT code divides it among the atoms, and another division would give other shares.", "zero_of_the_shifts": "The blank only adds HfO₂ to HfO₂, which should shift nothing, yet its vacuum step lies 0.26 ± 0.05 V from that of the stack with no layer, for an unknown cause. So the zero of these shifts is unsure by about that much, and those from the blank were mostly more negative than the measured ones.", "threshold_shift_of_all_cells_V": {"mean": 0.102, "standard_error": 0.063, "cells": 127, "mean_from_the_stack_with_no_layer": 0.364}, "r2SCAN": {"vacuum_step_hafnia_less_silica_eV": -1.263, "slab_gap_eV": 3.512, "highest_filled_state_shares": {"Si": 0.01, "O": 0.94, "Hf": 0.03, "Ti": 0.01, "Ga": 0.0}, "lowest_empty_state_shares": {"Si": 0.01, "O": 0.2, "Hf": 0.02, "Ti": 0.77, "Ga": 0.0}, "threshold_shift_V": 0.411, "largest_force_left_eV_per_angstrom": 0.183, "dopants": {"Ga": {"effective_coordination_number": 3.59, "oxygen_bond_angstrom": 1.825, "share_of_its_oxygens_on_Si": 0.93, "share_of_its_oxygens_on_Hf": 0.07}, "Ti": {"effective_coordination_number": 3.93, "oxygen_bond_angstrom": 1.849, "share_of_its_oxygens_on_Si": 0.4, "share_of_its_oxygens_on_Hf": 0.4}}, "Si_O_Si_bridges": 38, "oxygens_on_one_Si": 20, "O_O_bonds": 0}, "structure_from_the_learned_potentials": {"cell_angstrom": [10.5, 10.5, 29.0], "elements": "Si O Si O O O O O O Si O O O O Si Si O Si O Si O O O O Si O Si Si O O Si O O Si Si Si O O O Si O Si O O O Si Si Si Si O O O O O O O O O O O Si Si O O Si O O Si O O O O O O O Hf Hf O O Hf O O O Hf O O Hf O Hf O O Hf O Hf O O Hf Hf O O Hf O O Hf O O O O Hf Hf Hf O O O O O Hf O Hf O O O O O O O O Hf Hf O O O Hf Hf Hf O O O O O O Hf Hf O O O Ti Ga Ti Ti Ti O Ga O O O O O O O Ga Ga O O O O", "tags": "0001010000110101000111100111100111110110010100100001100100011101111000111121211111212121212121111122121121212222111221222221121112212212122212221111111111111111111111", "positions_angstrom": [[9.522, 5.212, 6.68], [1.116, 10.161, 7.891], [8.882, 2.516, 6.673], [1.042, 0.207, 12.068], [2.77, 6.05, 5.848], [7.055, 0.951, 13.262], [8.828, 3.955, 5.896], [6.67, 3.954, 9.246], [2.35, 8.626, 5.966], [1.227, 9.735, 6.301], [8.578, 5.371, 16.102], [4.558, 4.528, 16.143], [7.623, 1.512, 6.406], [4.635, 8.102, 10.436], [9.323, 7.994, 6.62], [3.447, 4.546, 9.427], [2.025, 3.406, 5.585], [4.542, 7.228, 9.131], [2.175, 1.933, 7.636], [2.58, 0.407, 11.583], [8.324, 0.701, 10.908], [0.431, 1.647, 9.56], [3.324, 1.521, 12.499], [5.944, 7.46, 8.312], [6.15, 8.318, 6.932], [3.355, 9.518, 11.978], [7.698, 5.359, 14.727], [9.594, 7.837, 9.742], [2.729, 0.551, 9.967], [8.635, 5.38, 8.048], [1.447, 2.0, 6.178], [5.919, 10.151, 11.265], [6.219, 2.245, 11.119], [3.522, 7.863, 16.415], [7.979, 0.297, 14.45], [2.258, 5.561, 12.077], [1.71, 0.561, 5.458], [4.193, 3.136, 9.718], [5.274, 8.293, 13.104], [3.375, 7.465, 6.416], [9.518, 6.581, 5.838], [6.836, 0.895, 11.701], [7.717, 8.217, 6.512], [4.545, 5.701, 9.595], [3.365, 7.484, 8.041], [2.111, 4.739, 6.561], [0.528, 10.427, 13.627], [8.258, 4.146, 9.023], [6.875, 0.624, 7.572], [3.033, 4.495, 7.857], [9.944, 7.774, 8.126], [4.881, 8.776, 16.285], [2.181, 7.152, 12.173], [5.924, 9.937, 7.024], [8.842, 2.826, 8.271], [10.138, 9.4, 10.057], [4.935, 7.755, 5.961], [0.576, 4.932, 7.06], [10.242, 9.147, 5.931], [9.951, 6.605, 10.664], [8.604, 9.933, 9.855], [5.73, 2.701, 9.647], [5.98, 1.523, 8.565], [8.022, 8.402, 10.016], [4.896, 8.978, 11.733], [9.065, 3.998, 10.491], [8.514, 5.502, 13.322], [1.67, 0.915, 8.788], [10.326, 1.927, 6.301], [8.086, 10.448, 8.417], [2.327, 4.885, 10.551], [3.356, 10.076, 14.482], [6.64, 3.683, 17.604], [7.915, 1.402, 15.635], [1.355, 4.619, 23.538], [1.27, 10.171, 18.216], [8.36, 6.064, 22.008], [10.091, 2.551, 12.588], [1.423, 8.884, 19.7], [10.18, 7.512, 19.395], [4.964, 1.705, 15.443], [1.323, 1.11, 19.869], [6.603, 2.228, 21.532], [9.995, 2.381, 19.328], [1.348, 2.175, 23.475], [4.64, 3.54, 19.205], [3.104, 3.471, 23.114], [10.182, 5.969, 18.036], [6.605, 3.478, 23.118], [3.702, 6.68, 17.577], [4.858, 9.869, 23.534], [3.063, 2.216, 19.367], [10.102, 7.471, 21.517], [3.047, 7.557, 19.426], [10.47, 3.565, 15.281], [1.449, 6.362, 19.888], [8.451, 10.15, 18.28], [5.031, 10.242, 17.909], [6.608, 10.198, 21.721], [8.361, 9.876, 23.532], [6.545, 2.437, 19.385], [3.108, 4.942, 21.722], [3.116, 0.764, 17.927], [6.629, 7.716, 19.428], [10.104, 10.197, 21.711], [1.904, 5.41, 15.911], [3.103, 2.221, 21.526], [9.441, 0.079, 13.811], [4.858, 0.812, 22.012], [10.108, 8.724, 23.1], [1.356, 0.809, 21.999], [10.097, 2.225, 21.52], [1.54, 3.37, 18.52], [4.881, 1.057, 19.838], [8.362, 6.342, 19.825], [8.356, 2.183, 23.484], [4.858, 6.06, 22.011], [10.142, 0.898, 17.949], [3.109, 8.723, 23.104], [6.618, 7.476, 21.526], [3.112, 7.469, 21.522], [3.11, 10.194, 21.714], [4.852, 4.621, 23.542], [2.487, 8.734, 17.323], [4.8, 6.304, 19.868], [1.357, 7.428, 23.47], [8.199, 3.599, 19.717], [0.599, 4.474, 16.999], [8.299, 5.035, 18.109], [8.368, 7.432, 23.483], [6.607, 4.948, 21.728], [6.787, 9.087, 17.917], [8.356, 0.816, 22.006], [1.357, 6.055, 22.004], [5.013, 5.113, 17.966], [4.851, 2.178, 23.488], [8.336, 1.058, 19.809], [4.863, 7.428, 23.481], [8.357, 4.626, 23.539], [10.107, 4.942, 21.718], [2.617, 3.21, 14.609], [6.613, 8.726, 23.11], [10.103, 3.472, 23.11], [1.359, 9.869, 23.525], [6.568, 1.086, 17.859], [3.472, 5.104, 13.048], [3.305, 4.929, 14.893], [9.651, 5.322, 11.951], [3.364, 1.297, 14.376], [6.494, 2.586, 15.895], [0.803, 3.053, 13.886], [0.853, 4.838, 12.659], [2.602, 8.345, 13.546], [10.092, 8.92, 17.863], [7.391, 9.415, 14.985], [6.619, 6.296, 17.978], [3.302, 7.248, 14.944], [0.965, 8.963, 14.068], [6.924, 3.871, 14.745], [1.265, 1.176, 14.43], [9.9, 2.259, 10.853], [6.082, 8.201, 14.758], [4.713, 8.856, 19.323], [8.43, 8.823, 19.767], [9.516, 3.408, 17.706], [6.54, 6.48, 14.893]]}, "structure_after_r2SCAN": {"cell_angstrom": [10.5, 10.5, 29.0], "elements": "Si O Si O O O O O O Si O O O O Si Si O Si O Si O O O O Si O Si Si O O Si O O Si Si Si O O O Si O Si O O O Si Si Si Si O O O O O O O O O O O Si Si O O Si O O Si O O O O O O O Hf Hf O O Hf O O O Hf O O Hf O Hf O O Hf O Hf O O Hf Hf O O Hf O O Hf O O O O Hf Hf Hf O O O O O Hf O Hf O O O O O O O O Hf Hf O O O Hf Hf Hf O O O O O O Hf Hf O O O Ti Ga Ti Ti Ti O Ga O O O O O O O Ga Ga O O O O", "tags": "0001010000110101000111100111100111110110010100100001100100011101111000111121211111212121212121111122121121212222111221222221121112212212122212221111111111111111111111", "positions_angstrom": [[9.522, 5.212, 6.68], [1.116, 10.161, 7.891], [8.882, 2.516, 6.673], [1.06, 0.262, 12.001], [2.77, 6.05, 5.848], [6.99, 0.904, 13.274], [8.828, 3.955, 5.896], [6.67, 3.954, 9.246], [2.35, 8.626, 5.966], [1.227, 9.735, 6.301], [8.711, 5.685, 15.789], [4.259, 4.801, 15.927], [7.623, 1.512, 6.406], [4.548, 8.185, 10.378], [9.323, 7.994, 6.62], [3.446, 4.525, 9.4], [2.025, 3.406, 5.585], [4.542, 7.228, 9.131], [2.175, 1.933, 7.636], [2.609, 0.427, 11.566], [8.275, 0.688, 10.906], [0.435, 1.646, 9.539], [3.346, 1.555, 12.449], [5.944, 7.46, 8.312], [6.15, 8.318, 6.932], [3.341, 9.512, 12.068], [7.685, 5.439, 14.539], [9.563, 7.852, 9.718], [2.75, 0.528, 9.95], [8.635, 5.38, 8.048], [1.447, 2.0, 6.178], [5.824, 10.239, 11.198], [6.227, 2.284, 11.133], [3.4, 8.273, 16.02], [7.983, 0.18, 14.372], [2.102, 5.53, 11.846], [1.71, 0.561, 5.458], [4.2, 3.131, 9.711], [5.447, 8.288, 12.958], [3.375, 7.465, 6.416], [9.518, 6.581, 5.838], [6.797, 0.911, 11.7], [7.717, 8.217, 6.512], [4.495, 5.718, 9.658], [3.365, 7.484, 8.041], [2.111, 4.739, 6.561], [0.508, 10.518, 13.544], [8.258, 4.146, 9.023], [6.875, 0.624, 7.572], [3.033, 4.495, 7.857], [9.944, 7.774, 8.126], [4.897, 8.912, 15.996], [1.922, 7.125, 11.783], [5.924, 9.937, 7.024], [8.842, 2.826, 8.271], [10.103, 9.405, 10.071], [4.935, 7.755, 5.961], [0.576, 4.932, 7.06], [10.242, 9.147, 5.931], [9.914, 6.579, 10.565], [8.57, 9.929, 9.86], [5.737, 2.704, 9.647], [5.98, 1.523, 8.565], [7.988, 8.402, 10.005], [4.9, 9.0, 11.693], [9.054, 3.985, 10.464], [8.377, 5.614, 13.09], [1.67, 0.915, 8.788], [10.326, 1.927, 6.301], [8.086, 10.448, 8.417], [2.202, 4.777, 10.395], [3.31, 10.361, 14.711], [6.496, 4.186, 17.29], [7.906, 1.17, 15.674], [1.179, 5.114, 23.143], [1.145, 10.654, 17.801], [8.184, 6.559, 21.613], [9.979, 2.516, 12.512], [1.261, 9.375, 19.287], [10.013, 8.042, 18.996], [4.989, 1.879, 15.381], [1.19, 1.591, 19.49], [6.427, 2.724, 21.137], [9.88, 2.856, 18.978], [1.172, 2.671, 23.081], [4.468, 4.054, 18.883], [2.928, 3.967, 22.72], [9.973, 6.452, 17.734], [6.429, 3.974, 22.724], [3.446, 7.055, 17.191], [4.682, 10.365, 23.14], [2.857, 2.754, 18.953], [9.926, 7.966, 21.122], [2.876, 8.017, 19.02], [10.223, 3.622, 15.057], [1.281, 6.855, 19.507], [8.345, 10.702, 17.791], [4.836, 10.76, 17.541], [6.432, 10.693, 21.327], [8.185, 10.371, 23.138], [6.367, 2.992, 19.075], [2.932, 5.438, 21.328], [2.929, 1.322, 17.496], [6.467, 8.267, 19.03], [9.929, 10.693, 21.316], [1.533, 5.718, 15.337], [2.927, 2.716, 21.132], [9.42, 0.122, 13.668], [4.682, 1.308, 21.618], [9.932, 9.22, 22.706], [1.18, 1.305, 21.605], [9.921, 2.72, 21.126], [1.281, 3.875, 18.139], [4.686, 1.539, 19.419], [8.168, 6.857, 19.49], [8.18, 2.678, 23.089], [4.682, 6.556, 21.616], [10.06, 1.408, 17.579], [2.933, 9.219, 22.71], [6.442, 7.972, 21.131], [2.936, 7.965, 21.127], [2.934, 10.689, 21.319], [4.676, 5.117, 23.148], [2.448, 9.21, 16.971], [4.639, 6.795, 19.471], [1.182, 7.923, 23.076], [8.019, 4.144, 19.455], [0.211, 4.938, 16.549], [8.104, 5.52, 17.882], [8.192, 7.928, 23.088], [6.431, 5.444, 21.334], [6.594, 9.713, 17.588], [8.18, 1.312, 21.611], [1.181, 6.551, 21.609], [4.862, 5.595, 17.616], [4.675, 2.674, 23.094], [8.197, 1.557, 19.396], [4.687, 7.924, 23.086], [8.181, 5.122, 23.145], [9.931, 5.438, 21.324], [2.478, 3.359, 14.46], [6.437, 9.221, 22.716], [9.927, 3.968, 22.716], [1.183, 10.365, 23.131], [6.398, 1.668, 17.559], [3.368, 5.243, 12.803], [3.072, 5.127, 14.643], [9.563, 5.311, 11.818], [3.325, 1.497, 14.344], [6.554, 2.649, 15.819], [0.678, 3.101, 13.765], [0.748, 4.822, 12.505], [2.311, 8.204, 13.173], [9.976, 9.425, 17.414], [7.541, 9.226, 14.806], [6.477, 6.82, 17.597], [3.206, 7.488, 14.61], [0.944, 9.042, 13.956], [7.085, 3.882, 14.645], [1.187, 1.263, 14.373], [9.861, 2.235, 10.788], [6.089, 8.173, 14.664], [4.523, 9.342, 18.926], [8.295, 9.306, 19.286], [9.236, 3.838, 17.413], [6.411, 6.408, 14.773]]}, "run_times": ["melt and quench of 2 cells with the learned potential PET-MAD, 64 runs (166 atoms): 3,446 to 5,649 s each on 4 vCPUs (AMD EPYC).", "r²SCAN relaxation, 128 runs (166 atoms): 92 to 744 s each on 16 vCPUs (AMD EPYC, Intel Xeon).", "HSE06 single point, 4 runs (166 atoms): 446 to 1,304 s each on 16 vCPUs (AMD EPYC, Intel Xeon)."]}